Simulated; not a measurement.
{"formula": "W2MoTe2Se4", "space_group": "P3m1", "property": "spin–orbit splittings at the band edges", "method": {"name": "r²SCAN with spin–orbit coupling", "program": "dft", "known_error": "In our tests on 11 semiconductors with no atom heavier than tellurium, r²SCAN's split-off energies were typically 5% under the measured ones (in Carrier and Wei, arXiv:cond-mat/0403409), while its gaps are usually too narrow, and its spin splittings have had only one test against measurement (Sakano et al., arXiv:1205.3005)."}, "notes": ["The bands, and so the gap, were made self-consistent with spin–orbit coupling, with no atom moved.", "The remaining notes are on the crystal's structure and ground state.", "The ground state's two gaps alone don't show whether spin–orbit coupling has inverted the bands.", "Without spin–orbit coupling, a narrow gap in r²SCAN+rVV10 of a compound of Sb, Te, Hg or Tl can be too wide as well as too narrow.", "With spin–orbit coupling a gap in r²SCAN+rVV10 is usually too narrow, unless the bands are inverted, so it needn't be nearer the real one than the gap without."], "caution": "Some of these results are doubtful; see the notes after them.", "structure": {"cell": {"a": 3.376, "c": 20.884}, "sites": [["W", "1a", 0, 0, 0], ["W", "1a", 0, 0, 0.3604], ["Mo", "1b", "1/3", "2/3", 0.6714], ["Te", "1b", "1/3", "2/3", 0.0893], ["Te", "1b", "1/3", "2/3", 0.9106], ["Se", "1a", 0, 0, 0.5932], ["Se", "1a", 0, 0, 0.7497], ["Se", "1b", "1/3", "2/3", 0.2819], ["Se", "1b", "1/3", "2/3", 0.4389]], "relaxed_in": "r²SCAN+rVV10", "starting_structure": "a calculated one from the Alexandria database"}, "values": {"r²SCAN_gap_without_the_coupling_eV": 0.53, "r²SCAN_gap_with_the_coupling_eV": 0.3, "valence_top_at": "H", "conduction_bottom_at": "H", "valence_spin_splitting_meV": 430, "conduction_spin_splitting_meV": 19}, "ground_state": {"method": "r²SCAN+rVV10", "program": "dft", "energy_above_hull_meV_per_atom": 66, "magnetic_order": "none"}, "notes_on_the_results": {"notes": ["In so narrow a gap the coupling may have inverted the bands, which this calculation doesn't check.", "Without the coupling, neither edge is a threefold level that lies clear of the other bands, so no split-off energy is given.", "Spins at the valence edge: the band's two branches lie 428 meV apart, with their spins along [0 0 1]. The edge is a valley away from the k-points at which time reversal makes them meet, so it has no linear coefficient. Of such points the band comes nearest to the edge at L, 331 meV lower, near which its branches part by 2αk, with α of 1.66 eV Å along [0 1 0] and next to nothing across it.", "Spins at the conduction edge: the band's two branches lie 19 meV apart, with their spins along [0 0 1]. The edge is a valley away from the k-points at which time reversal makes them meet, so it has no linear coefficient.", "The remaining notes are on the crystal's structure and ground state.", "Another structure of this formula, one from the Materials Project in space group P-6m2, lies 26 meV per atom below the crystal."]}, "run_times": {"this_property": ["r²SCAN single point, 2 runs (9 atoms): 10 s (98 k-points) and 12 s (242 k-points) on 4 vCPUs (Intel Xeon).", "r²SCAN single point with band energies, 2 runs (9 atoms, 144 k-points): 24 s (bands at 20 k-points) and 30 s (bands at 102 k-points) on 4 vCPUs (Intel Xeon).", "r²SCAN+SOC single point with band energies (9 atoms, 144 k-points, with a search for the band edges over many further k-points): 33 s on 16 vCPUs (AMD EPYC).", "Together these used 14 vCPU-minutes."]}}